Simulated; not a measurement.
{"formula": "Mg6Sb2PN", "space_group": "Fm-3m", "property": "elastic stiffness", "method": {"name": "r²SCAN, from the stresses under strains of about 1% with the atoms relaxed, at 0 K", "program": "dft", "known_error": "In our tests of r²SCAN on semiconductors and insulators without moments, the bulk modulus was typically 6% from the measured one (167 crystals), and the shear modulus 4%, mostly too high (57)."}, "notes": ["The constants are the independent ones, in Voigt's notation.", "The first three moduli are a polycrystal's, as Hill's means of Reuss's and Voigt's bounds, and they give the sound speeds and the Debye temperature. The hydrostatic bulk modulus is a single crystal's, in the limit of zero pressure. The minimum conductivity is Cahill's estimate of what vibrations alone would carry in the same solid fully disordered, at high temperature, and isn't the crystal's.", "An elastically stable crystal can still have unstable vibrations.", "The values leave out spin–orbit coupling.", "The remaining notes are on the crystal's structure and ground state.", "With spin–orbit coupling a gap in r²SCAN is usually too narrow, so it needn't be nearer the real one than the gap without."], "caution": "The crystal's structure or ground state is in some doubt; see the notes after the results.", "values": {"bulk_modulus_GPa": 69.3, "shear_modulus_GPa": 45.9, "young_modulus_GPa": 113, "poisson_ratio": 0.23, "elastically_stable": true, "elastic_constants_GPa": {"C11": 141, "C12": 33.4, "C44": 41.3}, "density_g_per_cm3": 3.73, "hydrostatic_bulk_modulus_GPa": 69.3, "bulk_modulus_bounds_GPa": [69.3, 69.3], "shear_modulus_bounds_GPa": [45.5, 46.3], "universal_anisotropy_index": 0.09, "bulk_over_shear_modulus": 1.51, "young_moduli_along_x_y_z_GPa": [128, 128, 128], "linear_compressibilities_along_x_y_z_per_TPa": [4.81, 4.81, 4.81], "longitudinal_sound_speed_km_per_s": 5.91, "transverse_sound_speed_km_per_s": 3.51, "mean_sound_speed_km_per_s": 3.88, "debye_temperature_K": 431, "minimum_lattice_thermal_conductivity_W_per_m_K": 1.0}, "structure": {"cell": {"a": 9.176}, "sites": [["Mg", "24e", 0.2693, 0, 0], ["Sb", "8c", 0.25, 0.25, 0.25], ["P", "4a", 0, 0, 0], ["N", "4b", 0.5, 0.5, 0.5]], "relaxed_in": "r²SCAN", "starting_structure": "a calculated one from the Alexandria database"}, "ground_state": {"method": "r²SCAN", "program": "dft", "energy_above_hull_meV_per_atom": 65, "magnetic_order": "none"}, "notes_on_the_results": {"notes": ["The remaining notes are on the crystal's structure and ground state.", "Without spin–orbit coupling, a narrow gap in r²SCAN of a compound of Sb, Te, Hg or Tl can be too wide as well as too narrow."]}, "run_times": {"this_property": ["r²SCAN relaxation in a fixed cell for the elastic constants, 2 runs (10 atoms, 5×5×5 k-mesh, 3 steps): 7 to 8 s each on 16 vCPUs (AMD EPYC)."]}}